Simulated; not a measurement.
{"formula": "La2RhIr3P4", "space_group": "P-4m2", "property": "plasma frequency and Fermi velocity", "method": {"name": "r²SCAN", "program": "The DFT code and BoltzTraP2 26.3.1", "known_error": "In our tests on 28 metals, its plasma frequencies missed the measured ones by 13% in the median and were mostly too high, most of all in the magnets Fe and FeSn, at 1.7 and 2.6 times the measured."}, "notes": ["BoltzTraP2 interpolated the bands from 312 irreducible k-points. The sums over the Fermi surface are at 300 K, without spin–orbit coupling. The plasma frequency is Drude's, unscreened. All electrons are taken to have one mean free path λ, which isn't calculated. Correlations that make electrons heavier are left out.", "These are the figures of the magnetic order that is given, and can change much with that order."], "caution": "The crystal's structure or ground state is in some doubt; see the notes after the results.", "values": {"plasma_frequency_eV": 3.28, "rms_fermi_velocity_1e5_m_per_s": 3.8, "resistivity_times_mean_free_path_1e-16_ohm_m2": 18.9, "lowest_plasma_frequency_eV": 2.21, "highest_plasma_frequency_eV": 3.7, "resistivity_times_mean_free_path_along_best_axis_1e-16_ohm_m2": 15.0, "resistivity_times_mean_free_path_along_worst_axis_1e-16_ohm_m2": 39.3, "spin_polarisation_of_current_percent": -5}, "structure": {"cell": {"a": 4.219, "c": 9.583}, "sites": [["La", "2g", 0, 0.5, 0.2577], ["Rh", "1a", 0, 0, 0], ["Ir", "1b", 0.5, 0.5, 0], ["Ir", "2g", 0, 0.5, 0.6103], ["P", "1c", 0.5, 0.5, 0.5], ["P", "1d", 0, 0, 0.5], ["P", "2g", 0, 0.5, 0.8633]], "relaxed_in": "r²SCAN", "starting_structure": "a calculated one from the Alexandria database"}, "ground_state": {"method": "r²SCAN", "program": "dft", "energy_above_hull_meV_per_atom": 8, "magnetic_order": "ferromagnetic", "kind_of_order_is_decided_in_this_method": false}, "notes_on_the_results": {"notes": ["The plasma frequency is 3.70 eV in the ab plane and 2.21 along c, with a root mean square of 3.28.", "The resistivity times λ is 15.0 × 10⁻¹⁶ Ω m² in the ab plane and 39.3 along c, with a harmonic mean of 18.9.", "The mean plasma frequency is 2.26 eV for the majority spin and 2.38 eV for the minority spin, which add in squares. In these sums the two spins have 0.27 and 0.21 states per eV and atom, with root-mean-square velocities of 3.49 and 4.16 × 10⁵ m/s. With one relaxation time, the current's spin polarisation is 5%, in favour of the minority spin.", "The remaining notes are on the crystal's structure and ground state.", "The magnetic order is undecided, since the lowest states are too close to rank with confidence. DFT often gives a metal weak moments that the real one lacks, so this one's may not be real.", "Spin–orbit coupling takes the ground state's largest spin moment from 0.16 to 0.11 μB."]}, "run_times": {"this_property": ["r²SCAN single point with band energies, 5 runs (10 atoms, 576 k-points, spin-polarised): from 23 s (bands at 56 k-points) to 55 s (bands at 320 k-points) on 16 vCPUs (AMD EPYC), summing to 3.2 min.", "BoltzTraP2, band interpolation and Boltzmann transport, 3 runs (10 atoms, 11 bands): from 5 s (56 irreducible k-points) to 7 s (312 irreducible k-points) on 4 vCPUs (AMD EPYC), summing to 19 s.", "Together these used 53 vCPU-minutes."]}}